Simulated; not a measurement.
{"formula": "Ag2CO3", "space_group": "C2/c", "property": "band gap", "method": {"name": "HSE06, without phonons or spin–orbit coupling, but for the values that name the coupling", "program": "dft", "known_error": "In our tests on 80 compounds of Cu or Ag, HSE06 missed the measured gap by 0.35 eV on average, and was usually too narrow."}, "notes": ["HSE06's band edges were sought on its k-mesh, at points where the ground state's bands lie at or near their edges, and where its own levels pointed to a narrower gap. So a place that symmetry doesn't fix is usually taken from those bands, and is only rough.", "Coordinates of k are in the reciprocal axes of the conventional cell."], "caution": "The crystal's structure or ground state is in some doubt; see the notes after the results.", "structure": {"cell": {"a": 8.411, "b": 5.643, "c": 6.33, "beta": 100.13}, "sites": [["Ag", "8f", 0.1642, 0.0366, 0.4438], ["C", "4e", 0, 0.5168, 0.25], ["O", "4e", 0, 0.2879, 0.25], ["O", "8f", 0.1277, 0.3697, 0.8346]], "relaxed_in": "r²SCAN+rVV10", "starting_structure": "a calculated one from the Alexandria database"}, "values": {"band_gap_eV": 2.09, "gap_type": "indirect", "valence_top_at": "zone-boundary point k = (0.5, 0.5, −0.5)", "conduction_bottom_at": "Γ", "least_direct_gap_eV": 2.99, "least_direct_gap_at": "near k = (0, 0.18, 0)", "band_gap_with_spin_orbit_eV": 2.09}, "measured": ["Measured on Ag2CO3 (monoclinic, P21/m): band gap 2.5 eV.", "Measured on Ag2CO3 (P21/m): optical gap 2.36 eV (from a Tauc plot for an indirect gap, at an unstated temperature, by diffuse reflectance, on a powder)."], "ground_state": {"method": "r²SCAN+rVV10", "program": "dft", "energy_above_hull_meV_per_atom": 27, "band_gap_eV": 0.91, "magnetic_order": "none"}, "notes_on_the_results": {"notes": ["Spin–orbit coupling doesn't change the gap in r²SCAN on this structure, and so is taken not to change HSE06's.", "The remaining notes are on the crystal's structure and ground state.", "The crystal's strongest bonds, judged by their lengths, formed layers before its relaxation, and now form a three-dimensional network.", "The crystal lies 27 meV per atom above another structure of this formula, a measured one (COD 1007035) in space group P2_1/m."]}, "run_times": {"this_property": ["HSE06 single point with band energies (12 atoms, 147 k-points, bands at 5 k-points): 29 s on 16 vCPUs (AMD EPYC).", "r²SCAN single point, 2 runs (12 atoms): 7 s (64 k-points) and 18 s (288 k-points) on 4 vCPUs (AMD EPYC).", "r²SCAN single point with band energies (12 atoms, 144 k-points, bands at 268 k-points): 11 s on 16 vCPUs (AMD EPYC).", "r²SCAN single point with band energies, 2 runs (12 atoms, 144 k-points): 11 s (bands at 15 k-points) and 16 s (bands at 58 k-points) on 4 vCPUs (AMD EPYC).", "r²SCAN+SOC single point with band energies (12 atoms, 128 k-points, with a search for the band edges over many further k-points): 11 s on 16 vCPUs (AMD EPYC).", "Together these used 17 vCPU-minutes.", "Of these, the runs added for a study of the band edges with spin–orbit coupling (methods run: r²SCAN, r²SCAN+SOC) used 9.3 vCPU-minutes.", "A calculation may also rest on runs that weren't added for it."]}}